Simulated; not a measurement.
{"formula": "Na3Mn3CrSe8", "space_group": "R-3m", "property": "Bader charges", "method": {"name": "r²SCAN, with Bader's analysis of the density", "program": "our DFT code", "known_error": "In our tests on over 100 crystals, our DFT code's and VASP's mean charges of an element differed by 0.01 e in the median, and by about 0.3 e at most, in perchlorates, where our DFT code's match a calculation with all the electrons."}, "notes": ["Sites are numbered by element in the order of the structure's list, and are given only where an element's atoms differ by 0.05 e or more.", "A Bader charge is not an oxidation state: in a salt it's usually smaller, and in an alloy it also counts how the atoms share the space.", "Our own script averages the atoms' charges, and gives any maximum of the density on a bond between two like atoms of a non-metal or metalloid to those atoms.", "Electrons between the atoms, as in an electride, count as an atom's unless the density has a maximum there.", "The remaining notes are on the crystal's structure and ground state.", "Without a U, r²SCAN can turn an insulating sulfide or selenide with moments into a metal, as r²SCAN did GaV₄S₈ in our tests, though most such metals had no gap in HSE06 either.", "r²SCAN can give a metal moments that are too large, or that the real one lacks, and can choose the wrong order."], "values": {"mean_charges_e": {"Na": 0.85, "Mn": 1.22, "Cr": 1.27, "Se": -0.93}, "charges_of_unlike_sites_e": {"Se1": -1.0, "Se2": -0.91}, "mean_basin_volumes_Å3": {"Na": 9.8, "Mn": 10.9, "Cr": 10.6, "Se": 32.3}}, "structure": {"cell": {"a": 7.424, "c": 20.903}, "sites": [["Na", "9d", 0.5, 0, 0.5], ["Mn", "9e", 0.5, 0, 0], ["Cr", "3a", 0, 0, 0], ["Se", "6c", 0, 0, 0.2638], ["Se", "18h", 0.1661, 0.8339, 0.0664]], "relaxed_in": "r²SCAN", "starting_structure": "a calculated one from the Alexandria database"}, "ground_state": {"method": "r²SCAN", "program": "our DFT code", "energy_above_hull_meV_per_atom": 9, "magnetic_order": "ferromagnetic"}, "run_times": {"this_property": ["Our DFT code, r²SCAN single point with Bader charges (15 atoms, 400 k-points, spin-polarised): 89 s on 16 vCPUs (Intel Xeon)."]}}